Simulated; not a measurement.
{"material": "amorphous SiO₂/largely crystalline HfO₂ with an oxide layer of 75% Cs and 25% Ga", "family": "dipole layers between amorphous silica and largely crystalline hafnia", "design": {"dopant": "Ga", "codopant": "Cs", "share": 75}, "added_cations_1e14_per_cm2": {"Cs": 5.44, "Ga": 1.81}, "method": "Learned potentials made this structure. NEP89 quenched the two films, and PET-MAD relaxed them, and then, with every mass set to 25 u, melted the middle of the stack at 5000 K, held it at 3200 K for 4.5 ps, cooled it to 1400 K in 9 ps and then to 100 K, and relaxed it. r²SCAN at 500 eV (PAW, Γ point, dipole correction) then relaxed it for up to 12 steps, towards 0.12 eV/Å. Atoms tagged 0 stayed where the potentials put them, and those tagged 2 moved as one body. The undoped stacks' and crystalline oxides' values were calculated beforehand in the DFT code, with the same PAW files. A threshold shift is the vacuum step of a blank, which is the same stack with a layer of HfO₂, less this stack's.", "check_against_measurements": "This method missed its check: for six elements, differences between mean shifts were 0.32 V off, where 0.25 was allowed and predicting no change gives 0.44. That supports a large change's direction, and not its size. The other quantities are unchecked. No measured shift was compared for Cs. No measured shift was compared for Ga.", "limits": "There is no silicon channel, gate metal or fixed charge, and the layer was put at the interface by hand. The potentials have no explicit long-range electrostatics. PET-MAD's energies favour large dipoles more than r²SCAN's do, so it probably exaggerates differences between layers. The slab's free faces can set its gap. The melt's height is fixed by an assumed volume for each oxide, which the added thickness mostly repeats.", "note": "This is one small glass. Its step scatters from glass to glass by 0.6 to 1.2 V, depending on the layer, so only the mean of many is a prediction. A state's shares are as the DFT code divides it among the atoms, and another division would give other shares.", "zero_of_the_shifts": "The blank only adds HfO₂ to HfO₂, which should shift nothing, yet its vacuum step lies 0.26 ± 0.05 V from that of the stack with no layer, for an unknown cause. So the zero of these shifts is unsure by about that much, and those from the blank were mostly more negative than the measured ones.", "threshold_shift_of_all_cells_V": {"mean": -1.679, "standard_error": 0.126, "cells": 123, "mean_from_the_stack_with_no_layer": -1.419}, "r2SCAN": {"vacuum_step_hafnia_less_silica_eV": 0.06, "slab_gap_eV": 3.864, "highest_filled_state_shares": {"O": 0.96, "Si": 0.0, "Hf": 0.04, "Ga": 0.0, "Cs": 0.0}, "lowest_empty_state_shares": {"O": 0.57, "Si": 0.1, "Hf": 0.08, "Ga": 0.01, "Cs": 0.24}, "threshold_shift_V": -1.522, "largest_force_left_eV_per_angstrom": 0.251, "dopants": {"Cs": {"effective_coordination_number": 6.63, "oxygen_bond_angstrom": 3.188, "share_of_its_oxygens_on_Si": 0.43, "share_of_its_oxygens_on_Hf": 0.66}, "Ga": {"effective_coordination_number": 4.35, "oxygen_bond_angstrom": 1.91, "share_of_its_oxygens_on_Si": 0.0, "share_of_its_oxygens_on_Hf": 1.0}}, "Si_O_Si_bridges": 45, "oxygens_on_one_Si": 6, "O_O_bonds": 0}, "structure_from_the_learned_potentials": {"cell_angstrom": [10.5, 10.5, 30.0], "elements": "O Si O O O O O O O O O O O Si Si Si O O Si Si O O O O Si Si O Si Si O Si O Si O O O O Si O Si Si O O O Si O O O O O Si O O O O O O O Si O Si O Si O O Si Si Si Si O O O Hf O O Hf Hf O O O O O O O O O O O O Hf O O O Hf O Hf O O O O O O Hf O Hf O O Hf Hf Hf O O Hf O O O Hf Hf O O O O Hf O Hf Hf O Hf O Hf O Hf O O Hf Hf O O O Hf O O O Hf Ga O Cs Cs Cs Cs Ga O O Cs Cs O O O", "tags": "01100111000100001100110111110001100100111000001010010110000111100011001111121122222111212221111211212221112211212222112211212122112221122211121211111111111111", "positions_angstrom": [[9.02, 7.674, 6.138], [10.052, 7.44, 11.507], [3.44, 6.581, 10.547], [6.569, 7.898, 8.748], [5.704, 0.952, 7.789], [3.106, 8.362, 12.272], [5.617, 8.171, 11.621], [2.25, 1.965, 9.686], [7.184, 9.766, 6.2], [5.627, 4.313, 5.572], [6.888, 3.154, 7.456], [0.944, 3.455, 11.674], [9.786, 10.264, 6.097], [10.114, 6.482, 6.476], [3.222, 9.884, 6.418], [6.782, 3.162, 5.828], [10.074, 5.898, 12.142], [8.871, 5.401, 15.192], [4.653, 4.762, 6.837], [9.652, 3.538, 6.112], [5.935, 5.995, 10.547], [0.87, 7.257, 10.55], [3.261, 10.345, 7.97], [5.644, 2.526, 9.854], [6.073, 5.474, 12.089], [2.002, 6.374, 9.84], [1.944, 10.006, 10.382], [8.078, 4.572, 14.051], [9.175, 4.836, 8.734], [6.327, 1.685, 5.338], [5.993, 0.391, 6.266], [7.148, 9.877, 10.362], [2.988, 9.888, 11.656], [0.166, 2.249, 5.971], [3.303, 5.57, 6.413], [9.097, 3.733, 12.971], [5.41, 5.811, 7.803], [2.508, 6.942, 6.83], [4.408, 10.219, 10.863], [4.939, 2.992, 11.244], [7.844, 8.673, 9.473], [2.224, 7.022, 8.422], [3.272, 8.268, 6.338], [9.987, 6.098, 8.068], [8.67, 9.215, 6.628], [1.891, 0.118, 5.796], [8.765, 7.762, 10.462], [4.352, 3.371, 7.674], [4.596, 1.92, 12.311], [10.084, 5.055, 5.666], [0.534, 0.724, 6.5], [9.504, 4.211, 10.208], [1.067, 7.062, 6.118], [2.748, 0.261, 12.977], [6.054, 3.894, 11.972], [8.748, 9.251, 8.25], [8.274, 3.358, 5.256], [9.363, 3.619, 7.696], [5.638, 2.512, 8.262], [3.571, 3.809, 10.964], [5.888, 9.766, 11.406], [4.728, 6.15, 12.783], [10.023, 4.338, 11.742], [4.597, 10.316, 5.698], [0.81, 0.624, 8.13], [6.348, 6.304, 9.003], [2.095, 3.417, 10.445], [4.226, 7.312, 11.741], [2.168, 0.381, 9.019], [7.698, 5.417, 8.998], [10.079, 8.484, 12.676], [1.684, 4.776, 9.617], [8.692, 5.609, 17.256], [8.846, 4.142, 18.558], [7.052, 8.428, 21.123], [2.048, 0.698, 24.311], [2.137, 8.825, 20.527], [2.29, 2.621, 18.978], [3.798, 7.097, 24.743], [3.797, 9.904, 24.683], [7.296, 9.906, 24.691], [7.299, 1.848, 24.742], [3.798, 4.655, 24.688], [5.494, 1.096, 20.11], [7.709, 6.158, 20.63], [5.564, 7.661, 19.091], [9.038, 4.702, 22.735], [1.605, 8.166, 18.756], [9.047, 7.423, 22.927], [9.047, 0.701, 24.313], [5.546, 9.95, 22.73], [3.928, 3.23, 21.066], [2.792, 0.026, 19.965], [6.242, 9.771, 19.72], [8.668, 7.367, 18.154], [2.048, 5.949, 24.316], [5.267, 2.792, 18.23], [4.621, 9.536, 14.962], [9.037, 9.95, 22.729], [6.222, 10.434, 12.829], [7.296, 4.657, 24.697], [5.547, 4.701, 22.734], [5.549, 0.7, 24.315], [3.721, 7.405, 16.93], [5.708, 6.715, 20.842], [3.883, 7.996, 21.12], [3.798, 1.845, 24.741], [0.299, 3.286, 23.215], [4.572, 0.74, 13.862], [2.225, 3.985, 20.379], [2.046, 4.697, 22.733], [4.679, 2.012, 15.347], [3.8, 8.535, 23.212], [2.049, 2.171, 22.924], [5.548, 7.422, 22.93], [2.045, 9.946, 22.728], [4.674, 5.973, 17.943], [5.583, 3.51, 16.333], [0.296, 9.905, 24.681], [0.299, 7.097, 24.741], [8.121, 9.711, 19.265], [0.137, 8.646, 21.032], [0.298, 8.534, 23.211], [7.024, 3.63, 14.828], [7.298, 3.291, 23.218], [8.869, 7.838, 20.106], [7.299, 7.099, 24.744], [3.799, 3.286, 23.215], [0.301, 3.6, 21.018], [8.98, 4.563, 20.511], [0.3, 1.846, 24.74], [9.047, 5.951, 24.318], [5.55, 2.173, 22.929], [7.318, 3.357, 20.978], [4.002, 9.332, 16.767], [5.549, 5.95, 24.319], [9.048, 2.174, 22.927], [0.297, 4.655, 24.686], [5.271, 10.177, 17.972], [3.767, 1.249, 18.755], [2.583, 5.504, 19.132], [2.048, 7.42, 22.926], [4.045, 4.676, 16.486], [7.298, 8.54, 23.215], [1.03, 6.422, 18.622], [6.497, 5.368, 17.143], [7.381, 8.254, 14.484], [10.392, 9.394, 16.807], [9.713, 0.689, 11.737], [1.887, 6.566, 14.51], [5.658, 3.13, 20.148], [7.341, 5.726, 13.062], [5.218, 5.107, 19.774], [10.081, 0.99, 20.238], [1.484, 3.156, 16.229], [2.785, 0.327, 17.179], [10.245, 6.173, 20.008], [0.248, 5.878, 17.087]]}, "structure_after_r2SCAN": {"cell_angstrom": [10.5, 10.5, 30.0], "elements": "O Si O O O O O O O O O O O Si Si Si O O Si Si O O O O Si Si O Si Si O Si O Si O O O O Si O Si Si O O O Si O O O O O Si O O O O O O O Si O Si O Si O O Si Si Si Si O O O Hf O O Hf Hf O O O O O O O O O O O O Hf O O O Hf O Hf O O O O O O Hf O Hf O O Hf Hf Hf O O Hf O O O Hf Hf O O O O Hf O Hf Hf O Hf O Hf O Hf O O Hf Hf O O O Hf O O O Hf Ga O Cs Cs Cs Cs Ga O O Cs Cs O O O", "tags": "01100111000100001100110111110001100100111000001010010110000111100011001111121122222111212221111211212221112211212222112211212122112221122211121211111111111111", "positions_angstrom": [[9.02, 7.674, 6.138], [10.084, 7.41, 11.493], [3.434, 6.48, 10.564], [6.569, 7.898, 8.748], [5.704, 0.952, 7.789], [3.138, 8.336, 12.214], [5.626, 8.092, 11.482], [2.316, 1.941, 9.653], [7.184, 9.766, 6.2], [5.627, 4.313, 5.572], [6.888, 3.154, 7.456], [1.021, 3.437, 11.622], [9.786, 10.264, 6.097], [10.114, 6.482, 6.476], [3.222, 9.884, 6.418], [6.782, 3.162, 5.828], [10.094, 5.853, 12.088], [9.114, 5.261, 14.922], [4.653, 4.762, 6.837], [9.652, 3.538, 6.112], [5.916, 5.907, 10.513], [0.873, 7.191, 10.507], [3.261, 10.345, 7.97], [5.666, 2.51, 9.851], [6.104, 5.42, 12.059], [2.019, 6.322, 9.817], [1.936, 9.965, 10.336], [8.219, 4.466, 13.851], [9.175, 4.836, 8.734], [6.327, 1.685, 5.338], [5.993, 0.391, 6.266], [7.155, 9.865, 10.38], [2.971, 9.86, 11.614], [0.166, 2.249, 5.971], [3.303, 5.57, 6.413], [9.17, 3.608, 12.777], [5.41, 5.811, 7.803], [2.508, 6.942, 6.83], [4.42, 10.18, 10.863], [4.979, 2.896, 11.282], [7.851, 8.668, 9.483], [2.224, 7.022, 8.422], [3.272, 8.268, 6.338], [9.987, 6.098, 8.068], [8.67, 9.215, 6.628], [1.891, 0.118, 5.796], [8.788, 7.76, 10.463], [4.352, 3.371, 7.674], [4.705, 1.781, 12.32], [10.084, 5.055, 5.666], [0.534, 0.724, 6.5], [9.574, 4.181, 10.145], [1.067, 7.062, 6.118], [2.661, 0.271, 12.882], [6.061, 3.841, 11.994], [8.748, 9.251, 8.25], [8.274, 3.358, 5.256], [9.363, 3.619, 7.696], [5.638, 2.512, 8.262], [3.612, 3.729, 11.022], [5.888, 9.692, 11.415], [4.791, 6.136, 12.77], [10.11, 4.306, 11.656], [4.597, 10.316, 5.698], [0.81, 0.624, 8.13], [6.348, 6.304, 9.003], [2.17, 3.382, 10.415], [4.246, 7.265, 11.703], [2.168, 0.381, 9.019], [7.698, 5.417, 8.998], [10.205, 8.454, 12.651], [1.768, 4.72, 9.553], [9.036, 5.466, 16.941], [9.289, 3.932, 18.144], [7.426, 8.229, 20.697], [2.448, 0.495, 23.85], [2.501, 8.855, 20.143], [2.623, 2.705, 18.49], [4.197, 6.894, 24.281], [4.197, 9.701, 24.222], [7.696, 9.703, 24.23], [7.699, 1.644, 24.28], [4.197, 4.452, 24.227], [5.812, 0.91, 19.748], [8.095, 5.986, 20.12], [5.926, 7.38, 18.688], [9.437, 4.498, 22.274], [2.125, 8.226, 18.19], [9.446, 7.219, 22.466], [9.446, 0.497, 23.852], [5.946, 9.746, 22.268], [4.24, 2.969, 20.619], [2.941, 0.129, 19.701], [6.411, 9.557, 19.412], [8.965, 7.295, 17.686], [2.448, 5.746, 23.854], [5.618, 2.613, 17.941], [4.178, 9.351, 14.888], [9.436, 9.747, 22.268], [6.195, 10.197, 12.909], [7.695, 4.454, 24.235], [5.946, 4.498, 22.273], [5.948, 0.496, 23.853], [4.067, 7.133, 16.536], [6.132, 6.467, 20.427], [4.305, 8.066, 20.625], [4.197, 1.642, 24.28], [0.698, 3.082, 22.754], [4.538, 0.526, 13.862], [2.61, 3.94, 19.978], [2.445, 4.494, 22.271], [4.899, 1.758, 15.291], [4.199, 8.332, 22.751], [2.448, 1.967, 22.462], [5.947, 7.219, 22.468], [2.445, 9.742, 22.267], [4.954, 5.771, 17.624], [5.876, 3.321, 16.081], [0.695, 9.701, 24.219], [0.698, 6.894, 24.28], [8.263, 9.566, 18.805], [0.516, 8.509, 20.507], [0.698, 8.331, 22.75], [7.266, 3.415, 14.578], [7.697, 3.087, 22.757], [9.179, 7.755, 19.627], [7.699, 6.895, 24.282], [4.198, 3.083, 22.754], [0.702, 3.46, 20.566], [9.392, 4.415, 20.081], [0.699, 1.642, 24.279], [9.446, 5.748, 23.857], [5.95, 1.969, 22.468], [7.728, 3.188, 20.533], [3.694, 9.084, 16.768], [5.948, 5.747, 23.858], [9.447, 1.971, 22.466], [0.696, 4.452, 24.225], [5.154, 9.858, 17.79], [3.984, 1.207, 18.41], [2.943, 5.533, 18.784], [2.447, 7.216, 22.464], [4.334, 4.452, 16.164], [7.697, 8.336, 22.754], [1.431, 6.435, 18.186], [6.831, 5.169, 16.833], [6.771, 7.871, 14.939], [10.392, 9.187, 15.936], [9.67, 0.644, 11.748], [2.077, 6.305, 14.283], [6.025, 2.882, 19.816], [7.417, 5.663, 12.971], [5.481, 4.881, 19.466], [10.32, 0.922, 19.537], [1.726, 2.937, 15.831], [2.789, 0.372, 16.978], [10.594, 6.086, 19.498], [0.588, 5.86, 16.695]]}, "run_times": ["melt and quench of 2 cells with the learned potential PET-MAD, 64 runs (158 atoms): 3,193 to 6,081 s each on 4 vCPUs (AMD EPYC).", "r²SCAN relaxation, 125 runs (158 atoms): 126 to 1,366 s each on 16 vCPUs (AMD EPYC, Intel Xeon).", "HSE06 single point, 4 runs (158 atoms): 643 to 978 s each on 16 vCPUs (AMD EPYC, Intel Xeon)."]}